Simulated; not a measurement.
{"formula": "BaRu6O12", "space_group": "P4/n", "property": "lattice thermal conductivity", "of": {"temperature_K": 300}, "method": {"name": "the phonons' Boltzmann equation with three-phonon, four-phonon and isotope scattering but none by electrons or spins, and wave-like tunnelling between branches, on forces from r²SCAN", "program": "The DFT code, phono3py 4.13 and FourPhonon 1.3, with our own scripts for the force constants", "known_error": "In our test on six metals, against the lattice's part in published calculations that have the electrons' scattering, three came within 15% and three were about 2 to 4 times too high, and four carbides and nitrides that we checked for their high values were 4 to 9 times too high."}, "notes": ["The crystal is taken as perfectly ordered, and any mixing of its elements on one kind of site, as in a solid solution, would usually lower the conductivity, and greatly if their masses differ widely.", "The conductivity is a mean over directions, for the perfect lattice as it is at 0 K, whether or not that survives to this temperature.", "The force constants were fitted to the forces in 36 randomly displaced supercells, without the long-range forces of Born charges, which need a gap.", "The forces are those of the antiferromagnetic state that was calculated, at 0 K. Heat that the spins carry is left out, and so is their scattering of phonons. That scattering would lower the lattice's part, above all where the spins are disordered.", "In r²SCAN the crystal has no gap, or one of under 0.1 eV. Heat that electrons carry, which is most of a good metal's, is left out, and so is their scattering of phonons. In our test, InAs, InSb and black phosphorus, whose calculated gaps are under 0.1 eV, came within 13% of their measured conductivities. Cu, TiC and θ-TaN came within 15% of the lattice's part in published calculations that have that scattering, but W was 4 times as high. Al was about 2 to 3.5 times as high as published even without it. TiN, HfN, TaC and NbC, which were checked for their high values, were 4 to 9 times as high as published lattice parts.", "The strongest bonds set the cubic forces' share, which says little of a loosely held atom.", "The carriers' medians are weighted by the heat that each mode carries, and that of the free path needn't be the product of the other two. These medians follow whichever modes still carry the heat, so more scattering can raise them.", "The carriers' speed along a direction is only its part that way, and the figures that name no direction are of the mean.", "Branches are counted from the lowest at each wavevector.", "The phonons' mesh has 45 wavevectors, and a listed mode's share of the heat is that of all its equivalent wavevectors together. The modes nearest Γ also stand for the longer waves that the mesh misses, so their shares, and those of the lowest frequencies, depend on the mesh.", "Tunnelling between branches is in the conductivity, and is left out of the shares of the heat and of the medians.", "This cell is nearly made up of copies of a smaller one, whose branches it folds together, so tunnelling's share isn't settled. In our test, on structures that a learned potential relaxed and with its forces, practically pure MgO, Si and AlN in cells of 16 to 64 atoms got 11 to 25% less conductivity than in their own cells, and up to 22% of it counted as tunnelling, against under 1%.", "An element's sites are numbered in the order in which the structure lists them.", "The heat capacity and the diffusivity too are the vibrations' alone.", "The supercells' electrons are smeared by 0.2 eV, which weakens any anomaly that comes from the Fermi surface.", "Wavevectors q are in the reciprocal axes of the conventional cell.", "The remaining notes are on the crystal's structure and ground state.", "Without a U, r²SCAN can turn an insulating oxide or halide with moments into a metal.", "r²SCAN can give a metal moments that are too large, or that the real one lacks, and can choose the wrong order."], "caution": "The crystal's structure or ground state is in some doubt; see the notes after the results.", "structure": {"origin_choice": 2, "cell": {"a": 9.883, "c": 9.452}, "sites": [["Ba", "2c", 0.25, 0.25, 0.1254], ["Ba", "2c", 0.25, 0.25, 0.7055], ["Ru", "8g", 0.0816, 0.6008, 0.9171], ["Ru", "8g", 0.08, 0.6053, 0.5829], ["Ru", "8g", 0.0817, 0.6037, 0.2502], ["O", "8g", 0.0515, 0.4006, 0.2487], ["O", "8g", 0.0517, 0.4008, 0.5843], ["O", "8g", 0.0543, 0.3965, 0.9168], ["O", "8g", 0.0892, 0.7947, 0.9163], ["O", "8g", 0.0906, 0.7969, 0.2503], ["O", "8g", 0.0927, 0.7975, 0.5832]], "relaxed_in": "r²SCAN", "starting_structure": "a calculated one from the Materials Project"}, "values": {"conductivity_W_per_m_K": 5.6, "conductivity_by_axis_W_per_m_K": {"a": 3.9, "b": 3.9, "c": 8.8}, "isotopically_pure_conductivity_W_per_m_K": 5.6, "conductivity_in_100_nm_grains_W_per_m_K": 4.0, "conductivity_by_axis_within_one_100_nm_grain_W_per_m_K": {"a": 2.4, "b": 2.4, "c": 7.2}, "frequency_below_which_heat_is_carried_in_100_nm_grains_cm-1": {"50%": 83, "90%": 238}, "percent_of_heat_by_the_lowest_three_branches_in_100_nm_grains": 32, "lattice_thermal_diffusivity_mm2_per_s": 2.2, "isochoric_heat_capacity_MJ_per_m3_K": 2.57, "heat_carriers": {"median_free_path_nm": 38, "median_speed_km_per_s": 2.5, "median_lifetime_ps": 14, "percent_of_heat_capacity_that_carries_half_the_heat": 1.0}, "heat_carriers_along_the_best_direction": {"median_speed_km_per_s": 1.9, "median_lifetime_ps": 6.7, "percent_of_heat_capacity_that_carries_half_the_heat": 2.3}, "heat_carriers_along_the_worst_direction": {"median_speed_km_per_s": 1.9, "median_lifetime_ps": 22, "percent_of_heat_capacity_that_carries_half_the_heat": 0.23}, "frequency_below_which_heat_is_carried_cm-1": {"50%": 57, "90%": 217}, "percent_of_heat_by_frequency_cm-1": {"0 to 50": 42, "50 to 100": 26, "100 to 150": 11, "150 to 200": 10, "200 to 250": 6, "250 to 300": 3, "over 300": 2}, "percent_of_heat_by_branch": {"1": 29, "2": 13, "3": 4, "4": 6, "5": 6, "6": 1, "7 to 228": 41}, "modes_that_carry_the_most_heat": [{"branch": 1, "at": "q = (1/3, 0, 0)", "equivalent_wavevectors": 4, "frequency_cm-1": 26, "speed_km_per_s": 3.1, "lifetime_ps": 45, "percent_of_heat": 7.6}, {"branch": 1, "at": "q = (1/3, 0, 1/5)", "equivalent_wavevectors": 8, "frequency_cm-1": 34, "speed_km_per_s": 3.0, "lifetime_ps": 27, "percent_of_heat": 6.6}, {"branch": 1, "at": "q = (1/3, 1/3, 1/5)", "equivalent_wavevectors": 8, "frequency_cm-1": 44, "speed_km_per_s": 2.9, "lifetime_ps": 28, "percent_of_heat": 5.7}, {"branch": 1, "at": "q = (1/3, 1/3, 0)", "equivalent_wavevectors": 4, "frequency_cm-1": 39, "speed_km_per_s": 3.0, "lifetime_ps": 36, "percent_of_heat": 4.5}, {"branch": 2, "at": "q = (1/3, 0, 0)", "equivalent_wavevectors": 4, "frequency_cm-1": 33, "speed_km_per_s": 2.7, "lifetime_ps": 33, "percent_of_heat": 4.4}, {"branch": 2, "at": "q = (1/3, 0, 1/5)", "equivalent_wavevectors": 8, "frequency_cm-1": 43, "speed_km_per_s": 2.8, "lifetime_ps": 16, "percent_of_heat": 3.5}, {"branch": 5, "at": "q = (1/3, 0, 0)", "equivalent_wavevectors": 4, "frequency_cm-1": 57, "speed_km_per_s": 4.4, "lifetime_ps": 8.9, "percent_of_heat": 3.2}, {"branch": 1, "at": "q = (1/3, 0, 2/5)", "equivalent_wavevectors": 8, "frequency_cm-1": 50, "speed_km_per_s": 2.5, "lifetime_ps": 16, "percent_of_heat": 2.1}], "heat_capacity_weighted_anharmonic_linewidth_percent_of_frequency": 0.89, "cubic_forces_at_classical_thermal_displacements_percent_of_harmonic": 16, "four_phonon_percent_of_heat_carrying_phonons_scattering": 7, "tunnelling_percent_of_conductivity": null}, "ground_state": {"method": "r²SCAN", "program": "dft", "energy_above_hull_meV_per_atom": 13, "magnetic_order": "antiferromagnetic"}, "notes_on_the_results": {"notes": ["The conductivity would be 9% higher without four-phonon scattering, and unchanged in the relaxation-time approximation.", "Our own correction for the longest sound waves, which phono3py's mesh samples poorly, gives 15% of the conductivity.", "The grains' walls are taken to scatter every phonon. The conductivity in grains includes 0.61 W/(m K) of tunnelling, which was calculated again with the walls' scattering added to the modes' widths. The values by axis within one grain include tunnelling.", "Tunnelling isn't calculated again for the mean values without four-phonon scattering and with one isotope of each element, but is held at 0.61 W/(m K).", "By the fitted force constants, the lowest optical mode at Γ is 52 cm⁻¹, moving the atoms mostly along c, with 99% of its kinetic energy on Ba (51% on Ba1 and 49% on Ba2); and the lowest mode of the waves that double the cell, at X, is 40 cm⁻¹, moving the atoms mostly perpendicular to c, with 64% of its kinetic energy on Ru (22% on Ru1 and 21% on Ru3), 20% on O and 16% on Ba. Under 40 cm⁻¹ the fit can be off by tens of cm⁻¹, and can hide a weak instability. A mode can be low because its atoms are heavy, so these shares needn't show which atom is held most loosely.", "A separate calculation of its harmonic spectrum, by frozen waves, found no imaginary mode at its own wavevectors.", "The remaining notes are on the crystal's structure and ground state.", "The ground state leaves out spin–orbit coupling, which is strong on Ru, and can change or remove the moments, and with them the order and any gap."]}, "run_times": {"this_property": ["Drawing of randomly displaced supercells: 9 s on 4 vCPUs (AMD EPYC).", "r²SCAN single point, 26 runs (spin-polarised): from 8.8 min (304 atoms, 12 k-points) to 36 min (380 atoms, 12 k-points) on 32 vCPUs, summing to 8.0 h.", "r²SCAN single point, 14 runs (spin-polarised): from 4.6 min (304 atoms, 4 k-points) to 13 min (304 atoms, 2×2×2 k-mesh) on 16 vCPUs (AMD EPYC), summing to 2.0 h.", "phono3py and FourPhonon, phonon Boltzmann transport with three-phonon scattering and randomly sampled four-phonon processes, after a fit of force constants to given forces (76 atoms, 45 three-phonon q-points): 17 min on 16 vCPUs (Intel Xeon).", "Together these used 294 vCPU-hours."]}}